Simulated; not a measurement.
{"series": "Crystals in Pnma with 4 B, 4 Co and 4 X in the primitive cell: Hall coefficients", "what_changes": "the element X, and at times its site or the structure's type", "about": "These values are gathered from the members' own records, and the series may have further members that aren't given here. A pair of members is compared in the methods that have both. The methods disagree on it if two put it in opposite orders, each by more than any stated margin, and it's otherwise too close to tell if one is within that margin. Signs are counted likewise. A percentage is null where the mean size is within the margin. Agreement between methods doesn't show that they're right.", "quantities": [{"quantity": "the mean weak-field Hall coefficient at 295 K, for equal mean free paths, in 1e-10 m³/C", "methods_and_checks": ["Plane-wave PAW DFT, on perfect crystals at zero pressure, some of which may really be disordered, or stable only at another pressure or temperature. The main method is r²SCAN. Every method takes the main one's 0 K lattice. The transport is semiclassical, and the scattering isn't calculated: all states are assumed to have equal paths. The mean is a third of the Hall tensor's trace, and is negative for electrons. Our Hall coefficients missed their lab check, which was fixed beforehand for equal paths. In 15 nonmagnetic compounds at room temperature, two of them silicides and none an aluminide, the main method's differed from the measured ones by a median 59%, with one sign wrong, and 5 of 14 elements' signs were wrong too. For equal times the compounds' differed by 57%, with no sign wrong. With the phonons' own scattering they differed by 39%, with no sign wrong, in the 14 that gave a value. Most of the measurements are of films or were read off figures, and three doubtful ones were left out. Other studies of three of our worst misses, which we looked for only afterwards, differ from those used by up to tenfold and lie nearer to ours, so these figures may overstate our errors up to twofold."], "members": [{"member": "MoCoB (Pnma)", "note": "In HSE06 the program warned of a possible lower state, with a gap or unpaired spins, though true metals can get that warning too. None was searched for. In r²SCAN its bands' parts of the mean Hall coefficient for equal paths nearly cancel, so unequal scattering could change even its sign.", "r²SCAN": 4.96, "PBEsol": 5.92, "LAK": 2.21, "HSE06": 2.54, "r²SCAN with spin–orbit coupling": 4.81}, {"member": "WCoB (Pnma)", "note": "In HSE06 the program warned of a possible lower state, with a gap or unpaired spins, though true metals can get that warning too. None was searched for. In r²SCAN its bands' parts of the mean Hall coefficient for equal paths nearly cancel, so unequal scattering could change even its sign.", "r²SCAN": 0.647, "PBEsol": 1.68, "LAK": -0.396, "HSE06": 0.155, "r²SCAN with spin–orbit coupling": 0.76}, {"member": "ReCoB (Pnma)", "note": "In HSE06 the program warned of a possible lower state, with a gap or unpaired spins, though true metals can get that warning too. None was searched for. For a field along at least one axis, the Hall coefficient's sign depends on the scattering. In r²SCAN its ρλ differs 2.8-fold between directions, so a polycrystal's Hall coefficient can lie far from this mean.", "r²SCAN": -1.98, "PBEsol": -2.12, "LAK": -1.71, "HSE06": -0.92, "r²SCAN with spin–orbit coupling": -1.85}], "agreement": {"margin": 0.05, "all methods": {"on_each_member's_sign": {"agree": 2, "disagree": 1}, "on_each_pair's_order": {"agree": 3, "disagree": 0}}, "PBEsol against r²SCAN": {"on_each_member's_sign": {"agree": 3, "disagree": 0}, "on_each_pair's_order": {"agree": 3, "disagree": 0}, "mean_difference": 0.618, "mean_absolute_difference_as_percent_of_the_mean_size": 28.1, "mean_absolute_difference_in_changes_between_members_as_percent_of_their_mean_size": 16.9}, "LAK against r²SCAN": {"on_each_member's_sign": {"agree": 2, "disagree": 1}, "on_each_pair's_order": {"agree": 3, "disagree": 0}, "mean_difference": -1.17, "mean_absolute_difference_as_percent_of_the_mean_size": 53.6, "mean_absolute_difference_in_changes_between_members_as_percent_of_their_mean_size": 43.5}, "HSE06 against r²SCAN": {"on_each_member's_sign": {"agree": 3, "disagree": 0}, "on_each_pair's_order": {"agree": 3, "disagree": 0}, "mean_difference": -0.617, "mean_absolute_difference_as_percent_of_the_mean_size": 52.4, "mean_absolute_difference_in_changes_between_members_as_percent_of_their_mean_size": 50.1}, "r²SCAN with spin–orbit coupling against r²SCAN": {"on_each_member's_sign": {"agree": 3, "disagree": 0}, "on_each_pair's_order": {"agree": 3, "disagree": 0}, "mean_difference": 0.031, "mean_absolute_difference_as_percent_of_the_mean_size": 5.2, "mean_absolute_difference_in_changes_between_members_as_percent_of_their_mean_size": 4.0}}}, {"quantity": "the mean weak-field Hall coefficient at 295 K, for equal relaxation times, in 1e-10 m³/C", "methods_and_checks": ["Plane-wave PAW DFT, on perfect crystals at zero pressure, some of which may really be disordered, or stable only at another pressure or temperature. The main method is r²SCAN. Every method takes the main one's 0 K lattice. The transport is semiclassical, and the scattering isn't calculated: all states are assumed to have equal times. The mean is a third of the Hall tensor's trace, and is negative for electrons. Our Hall coefficients missed their lab check, which was fixed beforehand for equal paths. In 15 nonmagnetic compounds at room temperature, two of them silicides and none an aluminide, the main method's differed from the measured ones by a median 59%, with one sign wrong, and 5 of 14 elements' signs were wrong too. For equal times the compounds' differed by 57%, with no sign wrong. With the phonons' own scattering they differed by 39%, with no sign wrong, in the 14 that gave a value. Most of the measurements are of films or were read off figures, and three doubtful ones were left out. Other studies of three of our worst misses, which we looked for only afterwards, differ from those used by up to tenfold and lie nearer to ours, so these figures may overstate our errors up to twofold."], "members": [{"member": "MoCoB (Pnma)", "note": "In HSE06 the program warned of a possible lower state, with a gap or unpaired spins, though true metals can get that warning too. None was searched for. In r²SCAN its bands' parts of the mean Hall coefficient for equal paths nearly cancel, so unequal scattering could change even its sign.", "r²SCAN": 6.37, "PBEsol": 6.39, "LAK": 4.79, "HSE06": 2.94, "r²SCAN with spin–orbit coupling": 6.13}, {"member": "WCoB (Pnma)", "note": "In HSE06 the program warned of a possible lower state, with a gap or unpaired spins, though true metals can get that warning too. None was searched for. In r²SCAN its bands' parts of the mean Hall coefficient for equal paths nearly cancel, so unequal scattering could change even its sign.", "r²SCAN": -0.011, "PBEsol": -1.22, "LAK": -0.671, "HSE06": 0.625, "r²SCAN with spin–orbit coupling": -0.958}, {"member": "ReCoB (Pnma)", "note": "In HSE06 the program warned of a possible lower state, with a gap or unpaired spins, though true metals can get that warning too. None was searched for. For a field along at least one axis, the Hall coefficient's sign depends on the scattering. In r²SCAN its ρλ differs 2.8-fold between directions, so a polycrystal's Hall coefficient can lie far from this mean.", "r²SCAN": -0.462, "PBEsol": -1.18, "LAK": 0.239, "HSE06": 0.803, "r²SCAN with spin–orbit coupling": -0.647}], "agreement": {"margin": 0.05, "all methods": {"on_each_member's_sign": {"agree": 1, "disagree": 2}, "on_each_pair's_order": {"agree": 2, "disagree": 1}}, "PBEsol against r²SCAN": {"on_each_member's_sign": {"agree": 2, "disagree": 0, "too_close_to_tell": 1}, "on_each_pair's_order": {"agree": 2, "disagree": 0, "too_close_to_tell": 1}, "mean_difference": -0.636, "mean_absolute_difference_as_percent_of_the_mean_size": 28.5, "mean_absolute_difference_in_changes_between_members_as_percent_of_their_mean_size": 18.0}, "LAK against r²SCAN": {"on_each_member's_sign": {"agree": 1, "disagree": 1, "too_close_to_tell": 1}, "on_each_pair's_order": {"agree": 2, "disagree": 1}, "mean_difference": -0.513, "mean_absolute_difference_as_percent_of_the_mean_size": 43.0, "mean_absolute_difference_in_changes_between_members_as_percent_of_their_mean_size": 33.4}, "HSE06 against r²SCAN": {"on_each_member's_sign": {"agree": 1, "disagree": 1, "too_close_to_tell": 1}, "on_each_pair's_order": {"agree": 2, "disagree": 1}, "mean_difference": -0.51, "mean_absolute_difference_as_percent_of_the_mean_size": 77.9, "mean_absolute_difference_in_changes_between_members_as_percent_of_their_mean_size": 68.7}, "r²SCAN with spin–orbit coupling against r²SCAN": {"on_each_member's_sign": {"agree": 2, "disagree": 0, "too_close_to_tell": 1}, "on_each_pair's_order": {"agree": 2, "disagree": 1}, "mean_difference": -0.457, "mean_absolute_difference_as_percent_of_the_mean_size": 20.0, "mean_absolute_difference_in_changes_between_members_as_percent_of_their_mean_size": 11.2}}}, {"quantity": "the transverse magnetoresistance at 295 K, in 10 T and for a path of 10 nm, in %", "methods_and_checks": ["Plane-wave PAW DFT, on perfect crystals at zero pressure, some of which may really be disordered, or stable only at another pressure or temperature. The main method is r²SCAN. Every method takes the main one's 0 K lattice. The transport is semiclassical, and the scattering isn't calculated: all states are assumed to have equal paths. It's a mean over three axes at right angles, and has no lab check."], "members": [{"member": "MoCoB (Pnma)", "note": "In HSE06 the program warned of a possible lower state, with a gap or unpaired spins, though true metals can get that warning too. None was searched for.", "r²SCAN": 2.2, "PBEsol": 2.5, "LAK": 2.0, "HSE06": 1.5, "r²SCAN with spin–orbit coupling": 2.4}, {"member": "WCoB (Pnma)", "note": "In HSE06 the program warned of a possible lower state, with a gap or unpaired spins, though true metals can get that warning too. None was searched for.", "r²SCAN": 2.1, "PBEsol": 2.4, "LAK": 1.8, "HSE06": 1.2, "r²SCAN with spin–orbit coupling": 2.0}, {"member": "ReCoB (Pnma)", "note": "In HSE06 the program warned of a possible lower state, with a gap or unpaired spins, though true metals can get that warning too. None was searched for.", "r²SCAN": 1.6, "PBEsol": 1.8, "LAK": 1.4, "HSE06": 1.3, "r²SCAN with spin–orbit coupling": 2.0}], "agreement": {"margin": 0.01, "all methods": {"on_each_member's_sign": {"agree": 3, "disagree": 0}, "on_each_pair's_order": {"agree": 2, "disagree": 1}}, "PBEsol against r²SCAN": {"on_each_member's_sign": {"agree": 3, "disagree": 0}, "on_each_pair's_order": {"agree": 3, "disagree": 0}, "mean_difference": 0.267, "mean_absolute_difference_as_percent_of_the_mean_size": 13.6, "mean_absolute_difference_in_changes_between_members_as_percent_of_their_mean_size": 16.7}, "LAK against r²SCAN": {"on_each_member's_sign": {"agree": 3, "disagree": 0}, "on_each_pair's_order": {"agree": 3, "disagree": 0}, "mean_difference": -0.233, "mean_absolute_difference_as_percent_of_the_mean_size": 11.9, "mean_absolute_difference_in_changes_between_members_as_percent_of_their_mean_size": 16.7}, "HSE06 against r²SCAN": {"on_each_member's_sign": {"agree": 3, "disagree": 0}, "on_each_pair's_order": {"agree": 2, "disagree": 1}, "mean_difference": -0.633, "mean_absolute_difference_as_percent_of_the_mean_size": 32.2, "mean_absolute_difference_in_changes_between_members_as_percent_of_their_mean_size": 100.0}, "r²SCAN with spin–orbit coupling against r²SCAN": {"on_each_member's_sign": {"agree": 3, "disagree": 0}, "on_each_pair's_order": {"agree": 2, "disagree": 0, "too_close_to_tell": 1}, "mean_difference": 0.167, "mean_absolute_difference_as_percent_of_the_mean_size": 11.9, "mean_absolute_difference_in_changes_between_members_as_percent_of_their_mean_size": 83.3}}}]}